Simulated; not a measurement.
{"formula": "Sr2MnPd3Sn4", "space_group": "P-4m2", "property": "altermagnetism and spin splitting", "method": {"name": "r²SCAN", "program": "dft", "known_error": "Its classing of a given order agreed with a second analysis for all 137 antiferromagnets in our tests, so it is as sure as the calculated order and structure."}, "notes": ["The values leave out spin–orbit coupling.", "The remaining notes are on the crystal's structure and ground state.", "r²SCAN can give a metal moments that are too large, or that the real one lacks, and can choose the wrong order."], "values": {"is_altermagnet": false, "largest_spin_moment_within_a_sphere_μB": 4.01}, "structure": {"cell": {"a": 4.578, "c": 11.236}, "sites": [["Sr", "2g", 0, 0.5, 0.2474], ["Mn", "1a", 0, 0, 0], ["Pd", "1b", 0.5, 0.5, 0], ["Pd", "2g", 0, 0.5, 0.6286], ["Sn", "1c", 0.5, 0.5, 0.5], ["Sn", "1d", 0, 0, 0.5], ["Sn", "2g", 0, 0.5, 0.869]], "relaxed_in": "r²SCAN", "starting_structure": "a calculated one from the Alexandria database"}, "ground_state": {"method": "r²SCAN", "program": "dft", "energy_above_hull_meV_per_atom": 36, "magnetic_order": "antiferromagnetic"}, "notes_on_the_results": {"notes": ["In the calculated order, spins are parallel out to 10.24 Å, and opposed in all of the Mn–Mn pairs at 11.24 Å and in all at 12.13 Å. The real crystal's pattern can be another.", "It isn't an altermagnet, since a translation takes one spin's atoms to the other's, which makes the two spins' bands the same at every k-point. None of the orders that were searched is one."]}}